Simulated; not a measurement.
{"formula": "YGe2", "space_group": "Cmmm", "property": "Raman spectrum", "method": {"name": "harmonic modes at Γ, from force constants by perturbation theory in r²SCAN", "program": "The DFT code, with our own scripts for the modes and their symmetries", "known_error": "In our tests on 8 metals, half of 23 measured Raman lines were met within 2.1%, but three were 13 to 15% off."}, "notes": ["Only a few kinds of bond are examined in naming a mode's motion, so it may also stretch others.", "The lines' areas aren't calculated.", "The k-points can move a metal's low modes far: in our tests a denser mesh raised one by half in one metal, and made a large imaginary one real in another."], "caution": "Some of these results are doubtful; see the notes after them.", "structure": {"cell": {"a": 4.058, "b": 31.91, "c": 3.956}, "sites": [["Y", "4i", 0, 0.4298, 0], ["Y", "4j", 0, 0.3125, 0.5], ["Ge", "2a", 0, 0, 0], ["Ge", "2c", 0.5, 0, 0.5], ["Ge", "4i", 0, 0.1479, 0], ["Ge", "4i", 0, 0.2271, 0], ["Ge", "4j", 0, 0.0995, 0.5]], "relaxed_in": "r²SCAN", "starting_structure": "a calculated one from the Materials Cloud three-dimensional crystals database, as copied in the data set Massive Atomic Diversity"}, "values": {"lines_allowed_by_symmetry": 15, "strongest_line_cm-1": null, "strongest_line_percent_of_area": null, "strongest_line_efficiency_1e-9_per_cm_per_sr": null, "total_efficiency_1e-9_per_cm_per_sr": null, "lines": [{"frequency_cm-1": 39, "symmetry": "B3g", "kinetic_energy_and_motion": "Ge 65%, Y 35%"}, {"frequency_cm-1": 43, "symmetry": "B1g", "kinetic_energy_and_motion": "Ge 60%, Y 40%"}, {"frequency_cm-1": 66, "symmetry": "B3g", "kinetic_energy_and_motion": "Ge 84%, Y 16%"}, {"frequency_cm-1": 73, "symmetry": "Ag", "kinetic_energy_and_motion": "Y 56%, Ge 44%"}, {"frequency_cm-1": 78, "symmetry": "B1g", "kinetic_energy_and_motion": "Ge 66%, Y 34%"}, {"frequency_cm-1": 99, "symmetry": "Ag", "kinetic_energy_and_motion": "Y 52%, Ge 48%"}, {"frequency_cm-1": 128, "symmetry": "B3g", "kinetic_energy_and_motion": "Y 79%, Ge 21%"}, {"frequency_cm-1": 136, "symmetry": "Ag", "kinetic_energy_and_motion": "Y 85%"}, {"frequency_cm-1": 139, "symmetry": "B1g", "kinetic_energy_and_motion": "Y 61%, Ge 39%"}, {"frequency_cm-1": 169, "symmetry": "B3g", "kinetic_energy_and_motion": "Y 60%, Ge 40%"}, {"frequency_cm-1": 173, "symmetry": "Ag", "kinetic_energy_and_motion": "Ge 94%; stretches Ge–Ge"}, {"frequency_cm-1": 196, "symmetry": "B1g", "kinetic_energy_and_motion": "Y 58%, Ge 42%"}, {"frequency_cm-1": 230, "symmetry": "B1g", "kinetic_energy_and_motion": "Ge 94%; stretches Ge–Ge"}, {"frequency_cm-1": 232, "symmetry": "Ag", "kinetic_energy_and_motion": "Ge 99%; stretches Ge–Ge"}, {"frequency_cm-1": 242, "symmetry": "B3g", "kinetic_energy_and_motion": "Ge 91%; stretches Ge–Ge"}], "optical_modes_by_where_symmetry_allows_them": {"Raman": "5Ag + 5B1g + 5B3g", "infrared": "6B1u + 6B2u + 6B3u"}}, "ground_state": {"method": "r²SCAN", "program": "dft", "energy_above_hull_meV_per_atom": 75, "magnetic_order": "none"}, "notes_on_the_results": {"notes": ["In r²SCAN the crystal has no gap, so any laser would be in resonance.", "A separate calculation of its harmonic spectrum, by frozen waves, found no imaginary mode at its own wavevectors.", "The remaining notes are on the crystal's structure and ground state.", "Another structure of this formula, one built by analogy with a form of TmGe₂, in space group Cmcm, lies 42 meV per atom below the crystal."]}, "run_times": {"this_property": ["r²SCAN DFPT Γ-point phonons with their ground state (12 atoms, 336 k-points): 35 min on 16 vCPUs (AMD EPYC)."]}}